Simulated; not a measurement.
{"formula": "Ba3SrCa2W2O12", "space_group": "P1", "property": "Bader charges", "method": {"name": "r²SCAN, with Bader's analysis of the density", "program": "our DFT code", "known_error": "In our tests on over 100 crystals, our DFT code's and VASP's mean charges of an element differed by 0.01 e in the median, and by about 0.3 e at most, in perchlorates, where our DFT code's match a calculation with all the electrons."}, "notes": ["A Bader charge is not an oxidation state: in a salt it's usually smaller, and in an alloy it also counts how the atoms share the space.", "Our own script averages the atoms' charges, and gives any maximum of the density on a bond between two like atoms of a non-metal or metalloid to those atoms.", "The values leave out spin–orbit coupling.", "The remaining notes are on the crystal's structure and ground state.", "In a wide-gap oxide of Ti, V, Nb, Ta, Mo or W, the gap in r²SCAN is typically 0 to 15% below the measured edge of absorption, by our tests."], "values": {"mean_charges_e": {"Ba": 1.6, "Sr": 1.65, "Ca": 1.57, "W": 3.13, "O": -1.32}, "mean_basin_volumes_Å3": {"Ba": 22.7, "Sr": 17.5, "Ca": 10.9, "W": 8.5, "O": 14.0}}, "structure": {"cell": {"a": 5.899, "b": 5.933, "c": 10.186, "alpha": 73.31, "beta": 73.38, "gamma": 60.28}, "sites": [["Ba", "1a", 0, 0, 0], ["Ba", "1a", 0.2483, 0.2528, 0.2497], ["Ba", "1a", 0.5037, 0.498, 0.4997], ["Sr", "1a", 0.7371, 0.7574, 0.7556], ["Ca", "1a", 0.3742, 0.3765, 0.8724], ["Ca", "1a", 0.8753, 0.8751, 0.3777], ["W", "1a", 0.1252, 0.1252, 0.6278], ["W", "1a", 0.6261, 0.6258, 0.123], ["O", "1a", -0.0036, 0.455, 0.501], ["O", "1a", 0.0731, 0.9653, 0.5067], ["O", "1a", 0.1542, 0.3104, 0.745], ["O", "1a", 0.2762, 0.7945, 0.7516], ["O", "1a", 0.2724, 0.7233, 0.2272], ["O", "1a", 0.4852, 0.0343, 0.5312], ["O", "1a", 0.5022, 0.956, -0.0042], ["O", "1a", 0.5616, 0.4726, 1.0036], ["O", "1a", 0.6925, 0.7811, 0.2413], ["O", "1a", 0.7498, 0.2914, 0.2473], ["O", "1a", 0.7749, 0.1886, 0.7291], ["O", "1a", 0.9816, 0.5292, 0.0221]], "relaxed_in": "r²SCAN", "starting_structure": "a calculated one from the Materials Project"}, "ground_state": {"method": "r²SCAN", "program": "our DFT code", "energy_above_hull_meV_per_atom": 8, "magnetic_order": "none"}, "run_times": {"this_property": ["Our DFT code, r²SCAN single point with Bader charges (20 atoms, 160 k-points): 24 s on 16 vCPUs (AMD EPYC)."]}}